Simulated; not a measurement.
{"formula": "Mn(SeO3)2", "space_group": "P2_1/c", "property": "surface energy and band edges", "of": {"face": "(0 0 1)", "termination": "half a plane of Mn, with O at 0.09 Å beneath it as cut"}, "method": {"name": "r²SCAN+U (U = 1.7 eV on Mn) on a slab, with HSE06 for the band edges that are marked so", "program": "dft", "known_error": "Magnets with a gap are untested, and on ten faces of other crystals ionisation energies were on average 0.8 eV too low in r²SCAN and 0.4 eV off in HSE06, and up to 1.7 and 1.1 too low. No slab in those tests had a U."}, "notes": ["The slab was started in the crystal's magnetic order, and no other was tried at the face.", "The band edges are the crystal's own, and leave out the face's states in the gap.", "The moments are sizes, for each element's outermost atoms, however deep those lie. Each is within a sphere whose radius is about 0.4 of its atom's shortest bond, so a change in that bond at the face changes the value by that alone.", "The cut leaves half of one plane on each side, and a face that ends in a whole plane can have very different values.", "The cut breaks 8.7 Mn–O (1.89 to 1.91 Å) bonds per nm², for the two new faces together.", "With a U, the d or f electrons at a face may have several states, and no other was sought.", "The slab is bare and stoichiometric. A learned potential (PET-OMat) chose its cut and starting positions, from which r²SCAN+U relaxed it, with its middle held. A reconstruction may have been missed.", "The remaining notes are on the crystal's structure and ground state.", "In our tests on oxides, the gap in r²SCAN with a U missed measured ones by 0.5 eV on average, and was about as often too wide as too narrow.", "r²SCAN+U can choose the wrong magnetic order, or give one to a crystal that really has none."], "caution": "Some of these results are doubtful; see the notes after them.", "values": {"surface_energy_J_per_m2": 0.76, "ionisation_energy_eV": 8.24, "electron_affinity_eV": 6.23, "ionisation_energy_hse06_eV": 8.91, "electron_affinity_hse06_eV": 5.88, "gap_at_face_eV": 0.52, "filled_surface_states_above_valence_top_eV": 0.49, "empty_surface_states_below_conduction_bottom_eV": 1.0, "tensile_surface_stress_averaged_over_directions_N_per_m": 0.1, "outer_atoms_move_out_from_slab_middle_A": {"Mn": -1.91}, "moment_within_spheres_of_topmost_atoms_μB": {"Mn": 3.22}, "their_moment_within_spheres_in_the_crystal_μB": {"Mn": 2.62}}, "structure": {"cell": {"a": 5.074, "b": 6.812, "c": 8.817, "beta": 124.28}, "sites": [["Mn", "2a", 0, 0, 0], ["Se", "4e", 0.3126, 0.1733, 0.7989], ["O", "4e", 0.1946, 0.0863, 0.2451], ["O", "4e", 0.2866, 0.7172, 0.5862], ["O", "4e", 0.2922, 0.1603, 0.9881]], "relaxed_in": "r²SCAN+U (U = 1.7 eV on Mn)", "starting_structure": "a calculated one from the Materials Project", "slab": {"atoms": 108, "thickness_A": 21.9, "surface_cell": {"a": 6.81, "b": 10.15, "gamma": 90.0}}}, "ground_state": {"method": "r²SCAN+U", "program": "dft", "energy_above_hull_meV_per_atom": 0, "magnetic_order": "ferromagnetic"}, "notes_on_the_results": {"notes": ["Relaxing forms new Mn–O bonds of 1.82 Å in place of severed ones.", "It moves Mn atoms by up to 2.6 Å, so the values are of a face that has rearranged, and may no longer end as it was cut.", "Another cut of this face gives 0.84 J/m², as the mean of its two sides.", "Another cut of this face, which the learned potential puts about as low or lower, wasn't calculated to the end or failed a check."]}, "run_times": {"this_property": ["The learned potential PET-OMat, first guess at the structure, which DFT may not use (18 atoms): 11 s on 4 vCPUs (AMD EPYC).", "The learned potential PET-OMat, screening and relaxations of candidate slabs, 3 runs (at most 96 atoms): from 2.3 min (1 face) to 5.8 min (12 faces) on 16 vCPUs, summing to 12 min.", "r²SCAN+U relaxation in a fixed cell, 9 runs (spin-polarised, cell with vacuum): from 95 s (36 atoms, 12 k-points, 9 steps) to 6.9 min (54 atoms, 32 k-points, 10 steps) on 16 vCPUs (AMD EPYC), summing to 33 min.", "r²SCAN+U single point, 19 runs (spin-polarised): from 14 s (18 atoms, 120 k-points) to 7.7 min (90 atoms, 66 k-points, cell with vacuum) on 16 vCPUs (AMD EPYC), summing to 37 min.", "r²SCAN+U single point (18 atoms, 48 k-points, spin-polarised): 21 s on 4 vCPUs (AMD EPYC).", "r²SCAN+U single point (108 atoms, 44 k-points, spin-polarised, cell with vacuum): 17 min on 32 vCPUs (AMD EPYC).", "r²SCAN+U single point with band energies, 4 runs (spin-polarised, cell with vacuum): from 2.3 min (54 atoms, 12 k-points, bands at 29 k-points) to 8.9 min (90 atoms, 66 k-points, bands at 22 k-points) on 16 vCPUs (AMD EPYC), summing to 20 min.", "r²SCAN+U single point with band energies (18 atoms, 36 k-points, bands at 1 k-point, spin-polarised): 19 s on 4 vCPUs (AMD EPYC).", "HSE06 single point with band energies (18 atoms, 36 k-points, bands at 5 k-points, spin-polarised): 58 s on 16 vCPUs (AMD EPYC).", "HSE06 single point, unfinished (54 atoms, 12 k-points, spin-polarised, cell with vacuum): 6.7 h on 16 vCPUs (AMD EPYC).", "HSE06 single point, 2 runs (36 atoms, spin-polarised, cell with vacuum): 14 min (6 k-points) and 35 min (12 k-points) on 16 vCPUs (AMD EPYC).", "HSE06 single point (72 atoms, 6 k-points, spin-polarised, cell with vacuum): 99 min on 32 vCPUs (AMD EPYC).", "Together these used 209 vCPU-hours.", "These runs were for 5 cuts of its faces together."]}}